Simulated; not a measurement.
{"formula": "Ni6SnSi", "space_group": "P4/mmm", "property": "relaxed structure and formation energy", "method": {"name": "r²SCAN", "program": "dft", "known_error": "On magnetic metals in our tests, it missed measured formation enthalpies by 0.08 eV per atom and volumes by 2% on average. Its competing phases and elements may have used any of our builds. Put on one zero, their energies agreed within 0.13 meV per atom in nine of ten, but about one magnetic run in fifty ended in another state."}, "notes": ["A learned potential took the relaxation's first steps, and DFT finished it. No distortion of lower symmetry was looked for, except any that an order of spins or orbitals brings, so the crystal may be unstable against one.", "The values with spin–orbit coupling rest on a further run, with no atom moved and the spins started along c. All the others leave it out.", "The hull is built from a list of measured and predicted phases of these elements, in the same method. Most of those were relaxed by a learned potential and then loosely by DFT, which in a few left the potential's cell as it was.", "In our tests the cohesive energies of 22 transition metals missed by 0.4 eV per atom on average, and a compound carries its elements' errors in proportion.", "The states at the Fermi level are averaged over about 0.1 eV.", "A label such as Ni1 counts that element's sites, in the structure's order.", "The formation energy is relative to ferromagnetic fcc Ni, grey Sn and diamond Si.", "Our list of phases has no other structure of this formula, so none was compared.", "r²SCAN puts grey tin, the reference for Sn, about 0.1 eV per atom too far below white tin, the metal (against the real difference in Mehl et al., arXiv:2010.07168). So a metal's formation energy can be about 0.1 eV too high for each Sn atom, as our fit to measured intermetallics also finds, with a wide scatter. That changes its energy above the hull only where elemental Sn is a competing phase."], "caution": "Some of these results are doubtful; see the notes after them.", "values": {"formation_energy_eV_per_atom": -0.271, "energy_above_hull_meV_per_atom": 15, "cohesive_energy_eV_per_atom": 4.75, "band_gap_eV": 0.0, "states_at_fermi_level_per_eV_per_atom": 0.48, "unenhanced_sommerfeld_coefficient_mJ_per_K2_per_mol_of_atoms": 1.13, "density_g_per_cm3": 9.03, "volume_Å3_per_atom": 11.48, "magnetic_order": "ferromagnetic", "kind_of_order_is_decided_in_this_method": false, "net_moment_μB_per_formula_unit": 0.3, "formation_energy_with_spin_orbit_eV_per_atom": -0.27, "band_gap_with_spin_orbit_eV": 0.0, "states_at_fermi_level_with_spin_orbit_per_eV_per_atom": 0.49, "dimensions_of_bonding": 3, "is_polar": false, "nearest_neighbours_Å": {"Ni–Ni": 2.43, "Ni–Si": 2.43, "Ni–Sn": 2.54}, "neighbours": {"Ni1": "4 Sn at 2.54 Å and 8 Ni at 2.63 Å [cuboctahedron]", "Ni2": "8 Ni at 2.43 Å and 4 Si at 2.54 Å [cuboctahedron]", "Ni3": "8 Ni (2 at 2.43, 4 at 2.54 and 2 at 2.63 Å), 2 Si at 2.43 Å and 2 Sn at 2.63 Å [cuboctahedron]", "Sn": "12 Ni (4 at 2.54 and 8 at 2.63 Å) [cuboctahedron]", "Si": "12 Ni (8 at 2.43 and 4 at 2.54 Å) [cuboctahedron]"}, "shortest_distances_of_other_pairs_Å": {"Sn–Si": 3.55, "Sn–Sn": 3.59, "Si–Si": 3.59}, "lowest_mixture_of_other_formulas": [{"formula": "Ni3Si", "space_group": "Pm-3m", "share_of_atoms": 0.5, "formation_energy_eV_per_atom": -0.437, "structure_is_from": "the Materials Project"}, {"formula": "Ni3Sn2", "space_group": "Pnma", "share_of_atoms": 0.312, "formation_energy_eV_per_atom": -0.215, "structure_is_from": "the Materials Project"}, {"formula": "Ni", "share_of_atoms": 0.188}], "energy_above_that_mixture_meV_per_atom": 15}, "structure": {"cell": {"a": 3.595, "c": 7.105}, "sites": [["Ni", "1a", 0, 0, 0], ["Ni", "1b", 0, 0, 0.5], ["Ni", "4i", 0, 0.5, 0.2704], ["Sn", "1c", 0.5, 0.5, 0], ["Si", "1d", 0.5, 0.5, 0.5]], "relaxed_in": "r²SCAN", "before_relaxation": {"source": "a calculated one, made by putting other elements into a structure from the Materials Project or the Crystallography Open Database and relaxing it with the learned potential PET-OMat", "space_group": "P4/mmm", "cell": {"a": 3.636, "c": 7.146}, "sites": [["Ni", "1a", 0, 0, 0], ["Ni", "1b", 0, 0, 0.5], ["Ni", "4i", 0, 0.5, 0.2708], ["Sn", "1c", 0.5, 0.5, 0], ["Si", "1d", 0.5, 0.5, 0.5]]}}, "notes_on_the_results": {"notes": ["The relaxed crystal is itself among the listed phases, one built by analogy with a form of Ni₆GeSi.", "The magnetic order is undecided, since the lowest states are too close to rank with confidence. DFT often gives a metal weak moments that the real one lacks, so this one's may not be real."]}, "run_times": {"relaxation_and_ground_state": ["The learned potential PET-OMat, first guess at the structure, which DFT may not use (8 atoms): 9 s on 4 vCPUs (AMD EPYC).", "r²SCAN single point, 13 runs: from 4 s (8 atoms, 384 k-points, light settings) to 69 s (16 atoms, 250 k-points, spin-polarised, light settings) on 4 vCPUs, summing to 4.2 min.", "r²SCAN relaxation (8 atoms, 400 k-points, spin-polarised, 5 steps): 35 s on 4 vCPUs (Intel Xeon Platinum 8488C).", "r²SCAN single point with band energies (8 atoms, 968 k-points, bands at 234 k-points, spin-polarised): 27 s on 4 vCPUs (AMD EPYC 9R45).", "r²SCAN single point with density of states (8 atoms, 216 k-points, 1,728-point k-mesh for the density of states, spin-polarised): 14 s on 4 vCPUs (Intel Xeon 6975P-C).", "r²SCAN+SOC single point with density of states (8 atoms, 216 k-points, 1,728-point k-mesh for the density of states): 5.5 min on 4 vCPUs (AMD EPYC).", "Together these used 44 vCPU-minutes."]}}